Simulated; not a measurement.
{"material": "amorphous TeO₂", "defect": "holes trapped by the film itself, singly and as a closed-shell pair", "method": "These results are calculated by density functional theory, in the hybrid HSE06 unless a key names another functional. The film is modelled by 6 periodic cells, with no surface, which were chosen from 8 for a low energy and a wide gap. First the learned potential PET-MAD-S 1.6 quenched them from the melt at about 50 K/ps, with springs to keep hot anions from pairing. r²SCAN then aged each by keeping whichever of over 100 local disturbances lowered it, and r²SCAN+rVV10 relaxed it to zero stress. Plain r²SCAN then relaxed its atoms once more. Each site is one cell, with the deepest trap that was found in it at each charge. A pair can lie elsewhere than a single carrier, or switch several bonds, so U needn't be one trap's. Our plane-wave PAW DFT code relaxed each charge at fixed volume and spin, first in r²SCAN (500 eV) from distorted starts and from the neighbouring charges' structures, and then in HSE06 (450 eV) from the best of those, at Γ. Spin–orbit coupling and zero-point motion are left out. Charged cells have Kumagai and Oba's correction, and vertical levels that of Gake et al., both in our own code, with the film's dielectric constants from perturbation theory in r²SCAN, at Γ in one to three of its cells.", "known_error": "In our tests, mostly on vacancies, H and main-group guests in oxides and nitrides, a site's thermodynamic level in HSE06 moved by 0.05 eV in VASP at the same structures (root mean square), by 0.2 in a cell four times as large, and by 0.2 with 60% more starts, which moved a mean of six sites by 0.1. Most hardly moved, and a few by 1 eV or more. Those starts moved HSE06's vertical levels by 0.4 eV, and formation energies in both HSE06 and r²SCAN by 0.2, apart from two sites in Si₃N₄. Where we compared them, HSE06's gaps of such cells lay from about 1.5 eV under measured ones (SiO₂ and AlN) to about 1 over (Nb₂O₅), so whether a level near an edge is in a real film's gap isn't settled.", "check_against_measurements": "In HSE06, eleven vertical levels in amorphous oxides were 0.9 eV from measured absorption, photoemission and detrapping energies (root mean square), which misses our bar of 0.6, though an absorption also has the attraction that these leave out. The error in a change was 1.2 eV, against 2.1 for predicting none. HSE06's thermodynamic levels in two silicate glasses failed against redox potentials in melts: under 80% of pairs were in order, and changes were worse than predicting none. A melt compensates each charge and these cells don't, and the errors follow the defect's charge, by about 1 eV for each unit.", "definitions": "A level is the Fermi level at which two relaxed charges are equal in energy, whatever barrier lies between them. A vertical level keeps the atoms of its first charge, and has no attraction between electron and hole. Each method's edges are its own highest filled and lowest empty levels of the same cell with nothing added. They can be tail states, and they and the film's own traps can lie on the miscoordinated atoms that a fast quench leaves. U is the level at which a charge gains an electron less that at which it loses one. A carrier counts as spread if under about half of it lies in a sphere of 15 atoms' volume. So small a cell can't hold a shallow, hydrogen-like state. A state with no unpaired electron is spin-restricted. Each method has its own state of each charge, which is the lowest that it found, except that one with a spread carrier has to be 0.7 eV lower to count. Charges that weren't tried can be lower, as the film itself can trap further carriers. A bond is any contact within 0.45 Å of the covalent radii's sum that no third atom bridges at over 80°. An atom's spin or share is that in its Voronoi cell.", "charges_tried": ["+2", "+1", "0"], "site": "2 of 6", "the_host_cells_atoms_by_number_of_bonds_in_r2scan": {"O": {"1": 3, "2": 61, "3": 4}, "Te": {"3": 4, "4": 23, "5": 7}}, "structure_before_relaxing_made_from_the_r2scan_host": {"lattice_angstrom": [[11.875, -0.274, -0.096], [-0.276, 11.321, -0.369], [-0.094, -0.368, 12.148]], "positions_angstrom": {"O1": [9.17, 8.44, 3.34], "O2": [10.8, 4.76, 4.4], "O3": [7.98, 9.29, 10.76], "O4": [1.72, 1.35, 4.71], "O5": [10.44, 8.82, 9.7], "O6": [8.08, 7.05, 5.63], "O7": [1.74, 7.91, 6.35], "O8": [5.51, 1.97, 8.51], "O9": [10.52, 5.66, -0.03], "O10": [5.07, 6.72, 0.19], "O11": [6.28, 2.93, 11.0], "O12": [9.37, 10.06, 1.0], "O13": [4.17, 10.46, 2.33], "O14": [7.7, 7.61, 0.22], "O15": [1.58, 10.62, 2.7], "O16": [9.9, 0.14, 11.17], "O17": [0.99, 3.22, 6.39], "O18": [2.23, 3.52, 2.5], "O19": [8.88, -0.44, 8.78], "O20": [7.36, 4.9, 0.74], "O21": [0.76, 5.77, 2.8], "O22": [0.25, 9.66, 0.37], "O23": [8.53, 2.53, 0.25], "O24": [11.3, 3.49, 1.81], "O25": [9.16, 2.51, 4.29], "O26": [6.37, 0.88, 1.3], "O27": [0.35, 1.1, 0.58], "O28": [8.55, 2.21, 9.59], "O29": [0.3, 5.45, 7.47], "O30": [3.61, 11.14, 4.86], "O31": [8.28, 4.85, 3.25], "O32": [1.96, 0.86, 10.49], "O33": [6.3, 7.31, 8.41], "O34": [2.4, 10.84, -0.3], "O35": [9.06, -0.07, 3.71], "O36": [6.24, 4.85, 7.01], "O37": [5.52, 9.55, 0.29], "O38": [9.56, 2.47, 6.93], "O39": [11.2, 7.95, 7.11], "O40": [9.17, 9.71, 5.78], "O41": [3.91, 3.78, 5.82], "O42": [6.52, 9.47, 6.56], "O43": [0.54, 4.77, 10.27], "O44": [11.07, 10.39, 7.67], "O45": [6.29, 0.84, 3.87], "O46": [3.74, 2.68, 10.6], "O47": [1.04, 10.4, 5.82], "O48": [3.45, 1.93, 0.84], "O49": [1.85, 7.15, 0.04], "O50": [6.03, 10.06, 9.38], "O51": [10.93, 2.6, 11.46], "O52": [3.94, 6.44, 6.24], "O53": [4.9, 3.08, 2.72], "O54": [6.54, 3.3, 4.79], "O55": [8.67, 6.76, 9.83], "O56": [5.05, 7.75, 4.2], "O57": [4.21, 10.77, 7.48], "O58": [4.13, 5.55, 2.65], "O59": [2.5, 7.72, 3.89], "O60": [6.91, 4.81, 9.49], "O61": [3.84, 7.98, 10.49], "O62": [1.45, 7.14, 9.38], "O63": [10.05, 4.32, 8.85], "O64": [6.67, 6.88, 2.59], "O65": [2.94, 1.52, 7.27], "O66": [0.37, 8.28, 2.51], "O67": [1.61, 5.4, 5.06], "O68": [11.09, 0.78, 5.24], "Te69": [2.08, 4.7, 6.76], "Te70": [0.09, 4.82, 0.13], "Te71": [6.03, 10.66, 1.96], "Te72": [0.67, 7.16, 4.13], "Te73": [8.23, 6.32, 1.64], "Te74": [4.78, 7.26, 2.29], "Te75": [3.58, 8.12, 5.48], "Te76": [1.05, 1.15, 6.46], "Te77": [11.56, 5.77, 9.03], "Te78": [0.85, 9.36, 7.4], "Te79": [3.68, 0.81, 11.28], "Te80": [3.72, 3.85, 1.44], "Te81": [10.1, 9.98, 2.67], "Te82": [9.26, 0.92, 5.47], "Te83": [10.19, 2.45, 8.7], "Te84": [7.76, 8.7, 4.92], "Te85": [10.34, 1.6, 0.57], "Te86": [5.13, 3.48, 9.51], "Te87": [4.66, 0.97, 6.77], "Te88": [5.34, 4.9, 5.34], "Te89": [9.64, 9.16, 7.8], "Te90": [7.59, 5.99, 8.17], "Te91": [9.02, 4.38, 4.88], "Te92": [9.47, 8.36, -1.06], "Te93": [6.72, 2.46, 2.99], "Te94": [8.04, -0.22, 10.44], "Te95": [0.83, -0.55, 11.47], "Te96": [0.47, 3.98, 3.51], "Te97": [8.08, 3.63, 11.23], "Te98": [1.73, 9.13, 1.4], "Te99": [5.32, 9.12, 7.94], "Te100": [5.81, 7.73, 11.31], "Te101": [2.72, 6.45, 10.64], "Te102": [3.21, 0.54, 3.6]}}, "gap_in_hse06_ev": 3.9, "gap_in_r2scan_ev": 3.06, "levels": [{"charges": "+2/+1", "above_valence_edge_in_hse06_ev": 1.45, "below_conduction_edge_in_hse06_ev": 2.44, "above_valence_edge_in_r2scan_ev": 0.91}, {"charges": "+1/0", "above_valence_edge_in_hse06_ev": 0.66, "below_conduction_edge_in_hse06_ev": 3.24, "above_valence_edge_in_r2scan_ev": 0.25}, {"charges": "+2/0", "above_valence_edge_in_hse06_ev": 1.05, "below_conduction_edge_in_hse06_ev": 2.84, "above_valence_edge_in_r2scan_ev": 0.58}], "vertical_levels": [{"from_charge": "+2", "to_charge": "+1", "above_valence_edge_in_hse06_ev": 3.28, "below_conduction_edge_in_hse06_ev": 0.62}, {"from_charge": "+1", "to_charge": "+2", "above_valence_edge_in_hse06_ev": -0.29, "below_conduction_edge_in_hse06_ev": 4.19, "notes_on_hse06": ["Here it lies within the valence band."]}, {"from_charge": "+1", "to_charge": "0", "above_valence_edge_in_hse06_ev": 1.95, "below_conduction_edge_in_hse06_ev": 1.94}], "u_by_charge_in_hse06_ev": {"+1": -0.8}, "states_in_hse06": [{"charge": "+2", "unpaired_electrons": 0, "carriers": "bound", "lowest_of_the_charges_tried_at_fermi_levels": "below 1.05 eV", "correction_included_in_hse06_ev": 0.16, "trapped_pairs": [{"what": "two holes, on a Te that five or six short bonds show to be hexavalent", "mainly_on": [{"atom": "Te89", "bonds": "O at 1.80, O at 1.84, O at 1.88, O at 1.89, O at 1.98 Å"}]}], "unpaired_electrons_tried_in_either_method": [0], "starts": {"HSE06": 2, "r²SCAN": 11}, "largest_force_ev_per_angstrom": 0.037, "relaxed_positions_of_atoms_that_moved_over_0.15_angstrom": {"O1": [9.26, 8.43, 3.82], "O3": [7.76, 9.18, 11.04], "O4": [1.94, 1.48, 4.71], "O5": [10.21, 9.01, 9.54], "O6": [7.81, 6.99, 5.72], "O8": [5.62, 1.85, 8.49], "O9": [10.39, 5.57, 0.21], "O10": [5.1, 6.38, 0.1], "O12": [9.19, 9.63, 1.27], "O13": [4.27, 10.64, 2.01], "O14": [7.96, 7.23, 0.0], "O15": [1.72, 10.67, 2.72], "O16": [9.6, -0.03, 11.26], "O17": [1.21, 3.39, 6.55], "O18": [2.37, 3.57, 2.69], "O19": [8.39, -0.9, 8.94], "O20": [7.49, 4.75, 0.87], "O23": [8.46, 2.44, 0.16], "O24": [11.44, 3.4, 1.85], "O25": [9.0, 2.6, 4.41], "O26": [6.71, 0.2, 0.55], "O27": [0.19, 1.02, 0.36], "O29": [0.27, 5.62, 7.5], "O30": [3.84, 11.15, 4.71], "O31": [8.13, 4.93, 3.5], "O32": [1.94, 0.66, 10.37], "O33": [6.08, 7.16, 8.41], "O35": [9.21, -0.08, 3.88], "O37": [5.49, 8.93, 0.53], "O38": [9.66, 2.66, 6.92], "O39": [11.23, 8.7, 7.16], "O40": [8.99, 9.55, 6.26], "O41": [3.78, 4.08, 5.82], "O42": [6.18, 9.28, 6.59], "O43": [0.4, 4.98, 10.34], "O44": [10.64, 11.41, 7.75], "O45": [6.47, 0.93, 3.27], "O47": [1.24, 10.58, 5.93], "O48": [2.98, 2.08, 0.67], "O50": [5.73, 9.7, 9.62], "O52": [4.11, 6.66, 6.1], "O53": [5.05, 2.79, 1.92], "O54": [6.0, 3.19, 4.57], "O55": [8.58, 6.95, 9.59], "O56": [5.15, 7.95, 3.96], "O57": [4.1, 10.69, 7.56], "O58": [4.49, 5.29, 2.6], "O61": [3.83, 7.74, 10.5], "O62": [1.37, 7.28, 9.49], "O63": [9.99, 4.52, 8.84], "O64": [6.71, 6.99, 2.35], "O65": [3.22, 1.62, 7.15], "O68": [11.28, 1.1, 5.19], "Te69": [2.18, 4.96, 6.78], "Te70": [-0.02, 4.78, 0.24], "Te71": [6.15, 10.56, 1.73], "Te74": [4.82, 7.07, 2.04], "Te75": [3.79, 8.29, 5.22], "Te76": [1.31, 1.37, 6.45], "Te77": [11.45, 5.92, 9.01], "Te78": [1.21, 9.45, 7.39], "Te80": [3.61, 3.87, 1.33], "Te81": [10.09, 9.86, 2.82], "Te82": [9.48, 1.07, 5.53], "Te83": [10.28, 2.65, 8.69], "Te84": [7.67, 8.68, 5.1], "Te85": [10.23, 1.52, 0.49], "Te87": [4.86, 0.81, 6.83], "Te89": [9.79, 9.83, 7.94], "Te91": [9.12, 4.47, 5.0], "Te92": [9.27, 8.27, -1.06], "Te93": [6.72, 2.74, 2.89], "Te94": [7.67, -0.4, 10.71], "Te95": [0.82, -0.7, 11.43], "Te99": [5.08, 8.91, 8.06], "Te100": [5.66, 7.48, 11.19], "Te101": [2.52, 6.31, 10.63], "Te102": [3.38, 0.6, 3.53]}}, {"charge": "+1", "unpaired_electrons": 1, "carriers": "bound", "correction_included_in_hse06_ev": 0.06, "atoms_with_most_spin": [{"atom": "Te89", "spin": 0.31, "bonds": "O at 1.84, O at 1.94, O at 2.01, O at 2.03, O at 2.03 Å"}, {"atom": "O5", "spin": 0.21, "bonds": "Te at 1.94, Te at 2.04 Å"}, {"atom": "O40", "spin": 0.2, "bonds": "Te at 1.95, Te at 2.03 Å"}], "other_minima": [{"uncorrected_energy_over_this_in_hse06_ev": 0.1, "unpaired_electrons": 1}], "unpaired_electrons_tried_in_either_method": [1], "starts": {"HSE06": 6, "r²SCAN": 8}, "largest_force_ev_per_angstrom": 0.02, "relaxed_positions_of_atoms_that_moved_over_0.15_angstrom": {"O1": [9.33, 8.41, 3.6], "O12": [9.26, 9.75, 1.11], "O14": [7.81, 7.42, 0.01], "O37": [5.55, 9.43, 0.39], "O39": [11.27, 8.1, 7.12], "O40": [9.17, 9.7, 5.97], "O44": [11.19, 10.55, 7.74], "O55": [8.67, 6.86, 9.63], "O58": [4.26, 5.49, 2.61], "O64": [6.7, 7.01, 2.42], "Te78": [1.0, 9.42, 7.38], "Te89": [9.82, 9.32, 7.86]}}, {"charge": "0", "unpaired_electrons": 0, "lowest_of_the_charges_tried_at_fermi_levels": "above 1.05 eV", "unpaired_electrons_tried_in_either_method": [0], "starts": {"HSE06": 2, "r²SCAN": 3}, "largest_force_ev_per_angstrom": 0.041}]}